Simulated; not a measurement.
{"formula": "LiAgIn2I4", "space_group": "P2/m", "property": "electric field gradients and quadrupole couplings", "method": {"name": "r²SCAN+rVV10", "program": "dft", "known_error": "In our tests on 74 crystals, 83 quadrupole couplings of various elements lay typically 10% from the measured ones, and within 25% four times in five, though small ones can be far off."}, "notes": ["The gradients are for atoms at rest. Vzz is the tensor's principal value of largest size. A coupling is the size of eQVzz/h, for the isotope's tabulated quadrupole moment Q (Stone, IAEA, INDC(NDS)-0833, 2021). A site's number counts its element's sites in the structure's order.", "Spin–orbit coupling is left out, which can move the gradients at and beside In and I. In our tests it moved some heavy elements' by next to nothing, and Bi's in Bi₂Se₃ by over half.", "The remaining notes are on the crystal's structure and ground state.", "r²SCAN+rVV10 puts Cu's and Ag's filled d levels too high, so such a compound's gap is typically 1 to 2 eV too narrow, and can close."], "values": {"sites": {"Li": {"Vzz_1e21_V_per_m2": 0.008, "asymmetry": 0.5, "isotope": "7Li", "quadrupole_coupling_size_MHz": 0.0077, "highest_NQR_line_MHz": 0.004}, "Ag": {"Vzz_1e21_V_per_m2": 0.66, "asymmetry": 0.15}, "In1": {"Vzz_1e21_V_per_m2": -2.2, "asymmetry": 0.05, "isotope": "115In", "quadrupole_coupling_size_MHz": 41.1, "highest_NQR_line_MHz": 6.84}, "In2": {"Vzz_1e21_V_per_m2": -1.98, "asymmetry": 0.01, "isotope": "115In", "quadrupole_coupling_size_MHz": 36.9, "highest_NQR_line_MHz": 6.16}, "I1": {"Vzz_1e21_V_per_m2": -7.06, "asymmetry": 0.6, "Vzz_axis": "towards a neighbouring Li", "isotope": "127I", "quadrupole_coupling_size_MHz": 117, "highest_NQR_line_MHz": 33.2}, "I2": {"Vzz_1e21_V_per_m2": 6.7, "asymmetry": 0.48, "Vzz_axis": "at 78° to its shortest bond (to Li)", "isotope": "127I", "quadrupole_coupling_size_MHz": 111, "highest_NQR_line_MHz": 32.1}}}, "structure": {"cell": {"a": 7.674, "b": 4.42, "c": 8.303, "beta": 108.05}, "sites": [["Li", "1a", 0, 0, 0], ["Ag", "1e", 0.5, 0.5, 0], ["In", "1f", 0, 0.5, 0.5], ["In", "1g", 0.5, 0, 0.5], ["I", "2m", 0.2619, 0, 0.7901], ["I", "2n", 0.2331, 0.5, 0.2093]], "relaxed_in": "r²SCAN+rVV10", "starting_structure": "a calculated one from the Alexandria database"}, "ground_state": {"method": "r²SCAN+rVV10", "program": "dft", "energy_above_hull_meV_per_atom": 79, "magnetic_order": "none"}, "notes_on_the_results": {"notes": ["By Löwdin's projections, I1's p orbital along the axis of Vzz holds 1.82 electrons, and the two across it 1.77 each on average; I2's p orbital along the axis of Vzz holds 1.76 electrons, and the two across it 1.82 each on average. These counts move charge from anions to cations, so they compare only between sites with like neighbours, and to about 0.03 electron. In our tests an imbalance of under 0.2 electron followed the gradient poorly."]}, "run_times": {"this_property": ["r²SCAN+rVV10 single point with electric field gradients (8 atoms, 140 k-points): 30 s on 4 vCPUs (Intel Xeon).", "r²SCAN+rVV10 single point (8 atoms, 140 k-points): 21 s on 4 vCPUs (Intel Xeon).", "Together these used 3.4 vCPU-minutes."]}}